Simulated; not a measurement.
{"formula": "La2SnN", "space_group": "Cccm", "property": "plasma frequency and Fermi velocity", "method": {"name": "r²SCAN+rVV10", "program": "The DFT code and BoltzTraP2 26.3.1", "known_error": "In our tests on 28 metals, its plasma frequencies missed the measured ones by 13% in the median and were mostly too high, most of all in the magnets Fe and FeSn, at 1.7 and 2.6 times the measured."}, "notes": ["BoltzTraP2 interpolated the bands from 428 irreducible k-points. The sums over the Fermi surface are at 300 K, without spin–orbit coupling. The plasma frequency is Drude's, unscreened. All electrons are taken to have one mean free path λ, which isn't calculated. Correlations that make electrons heavier are left out."], "values": {"plasma_frequency_eV": 2.91, "rms_fermi_velocity_1e5_m_per_s": 5.0, "resistivity_times_mean_free_path_1e-16_ohm_m2": 30.9, "lowest_plasma_frequency_eV": 1.64, "highest_plasma_frequency_eV": 3.72, "resistivity_times_mean_free_path_along_best_axis_1e-16_ohm_m2": 20.4, "resistivity_times_mean_free_path_along_worst_axis_1e-16_ohm_m2": 71.3}, "structure": {"cell": {"a": 5.403, "b": 14.114, "c": 5.989}, "sites": [["La", "8l", 0.207, 0.9007, 0], ["Sn", "4e", 0.25, 0.25, 0], ["N", "4a", 0, 0, 0.25]], "relaxed_in": "r²SCAN+rVV10", "starting_structure": "a calculated one from the Alexandria database"}, "ground_state": {"method": "r²SCAN+rVV10", "program": "dft", "energy_above_hull_meV_per_atom": 136, "magnetic_order": "none"}, "notes_on_the_results": {"notes": ["The plasma frequency is 3.72 eV along c, 2.99 along a and 1.64 along b, with a root mean square of 2.91. On their own k-mesh, these sums have 0.37 states per eV and atom at the Fermi level.", "The resistivity times λ is 20.4 × 10⁻¹⁶ Ω m² along c, 29.5 along a and 71.3 along b, with a harmonic mean of 30.9."]}, "run_times": {"this_property": ["r²SCAN+rVV10 single point with band energies, 5 runs (8 atoms, 200 k-points): from 6 s (bands at 70 k-points) to 59 s (bands at 428 k-points) on 16 vCPUs, summing to 1.7 min.", "BoltzTraP2, band interpolation and Boltzmann transport, 3 runs (8 atoms): from 3 s (4 bands, 428 irreducible k-points) to 4 s (5 bands, 168 irreducible k-points) on 4 vCPUs, summing to 11 s.", "Together these used 28 vCPU-minutes."]}}